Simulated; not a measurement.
{"series": "The ions of TaF₅₋ₙClₙ, in the gas", "what_changes": "the number of F ligands that Cl replaces, n", "about": "These values are gathered from the members' own records, and the series may have further members that aren't given here. A pair of members is compared in the methods that have both. The methods disagree on it if two put it in opposite orders, each by more than any stated margin, and it's otherwise too close to tell if one is within that margin. Signs are counted likewise. A percentage is null where the mean size is within the margin. Agreement between methods doesn't show that they're right.", "quantities": [{"quantity": "the vertical ionisation energy, in eV", "methods_and_checks": ["Single points in PySCF, in a triple-zeta basis with diffuse functions (quadruple zeta for CCSD(T)), on ωB97X-D3(BJ) structures, with a shared spin–orbit shift and, unless the value is vertical, zero-point energy. A member may never have been made. The check that follows covers only the members that are marked as within it. On 24 measured vertical ionisation energies of transition metals' compounds (d⁰ and d¹⁰ halides and oxides, metallocenes and two carbonyls), ωB97M-V is off by a mean of 0.22 eV (2.3%), which passes the limit of 5% that was set beforehand, as do its trends."], "members": [{"member": "TaF5", "ωB97M-V": 15.13, "PBE0-D3(BJ)": 14.59, "r²SCAN-D4": 13.97, "B2GP-PLYP-D3(BJ)": 15.41, "CCSD(T)": 15.39}, {"member": "TaF4Cl", "ωB97M-V": 13.01, "PBE0-D3(BJ)": 12.87, "r²SCAN-D4": 12.66, "B2GP-PLYP-D3(BJ)": 12.98, "CCSD(T)": 13.05}, {"member": "TaF3Cl2", "ωB97M-V": 12.7, "PBE0-D3(BJ)": 12.29, "r²SCAN-D4": 11.96, "B2GP-PLYP-D3(BJ)": 12.66, "CCSD(T)": 12.73}, {"member": "TaF2Cl3", "ωB97M-V": 12.46, "PBE0-D3(BJ)": 12.01, "r²SCAN-D4": 11.61, "B2GP-PLYP-D3(BJ)": 12.41, "CCSD(T)": 12.48}, {"member": "TaFCl4", "ωB97M-V": 11.54, "PBE0-D3(BJ)": 11.22, "r²SCAN-D4": 10.96, "B2GP-PLYP-D3(BJ)": 11.47, "CCSD(T)": 11.55}, {"member": "TaCl5", "ωB97M-V": 11.37, "PBE0-D3(BJ)": 10.91, "r²SCAN-D4": 10.59, "B2GP-PLYP-D3(BJ)": 11.3, "CCSD(T)": 11.32}], "agreement": {"margin": 0.05, "all methods": {"on_each_member's_sign": {"agree": 6, "disagree": 0}, "on_each_pair's_order": {"agree": 15, "disagree": 0}}, "PBE0-D3(BJ) against ωB97M-V": {"on_each_member's_sign": {"agree": 6, "disagree": 0}, "on_each_pair's_order": {"agree": 15, "disagree": 0}, "mean_difference": -0.387, "mean_absolute_difference_as_percent_of_the_mean_size": 3.0, "mean_absolute_difference_in_changes_between_members_as_percent_of_their_mean_size": 10.5}, "r²SCAN-D4 against ωB97M-V": {"on_each_member's_sign": {"agree": 6, "disagree": 0}, "on_each_pair's_order": {"agree": 15, "disagree": 0}, "mean_difference": -0.743, "mean_absolute_difference_as_percent_of_the_mean_size": 5.9, "mean_absolute_difference_in_changes_between_members_as_percent_of_their_mean_size": 20.9}, "B2GP-PLYP-D3(BJ) against ωB97M-V": {"on_each_member's_sign": {"agree": 6, "disagree": 0}, "on_each_pair's_order": {"agree": 15, "disagree": 0}, "mean_difference": 0.00333, "mean_absolute_difference_as_percent_of_the_mean_size": 0.7, "mean_absolute_difference_in_changes_between_members_as_percent_of_their_mean_size": 8.0}, "CCSD(T) against ωB97M-V": {"on_each_member's_sign": {"agree": 6, "disagree": 0}, "on_each_pair's_order": {"agree": 15, "disagree": 0}, "mean_difference": 0.0517, "mean_absolute_difference_as_percent_of_the_mean_size": 0.5, "mean_absolute_difference_in_changes_between_members_as_percent_of_their_mean_size": 7.0}}}, {"quantity": "the adiabatic ionisation energy, in eV", "methods_and_checks": ["Single points in PySCF, in a triple-zeta basis with diffuse functions (quadruple zeta for CCSD(T)), on ωB97X-D3(BJ) structures, with a shared spin–orbit shift and, unless the value is vertical, zero-point energy. A member may never have been made. Each ion has the lowest form that any start reached. Other isomers weren't searched for, and may lie lower. The check that follows covers only the members that are marked as within it. On 23 measured adiabatic ionisation energies of transition metals' compounds (small oxides, carbonyls, Cp compounds and three monofluorides), ωB97M-V is off by a mean of 0.22 eV (2.9%), which passes the limit of 5% that was set beforehand, as do its trends."], "members": [{"member": "TaF5", "ωB97M-V": 13.36, "PBE0-D3(BJ)": 13.26, "r²SCAN-D4": 13.32, "B2GP-PLYP-D3(BJ)": 13.38, "CCSD(T)": 13.42}, {"member": "TaF4Cl", "ωB97M-V": 11.31, "PBE0-D3(BJ)": 11.29, "r²SCAN-D4": 11.31, "B2GP-PLYP-D3(BJ)": 11.29, "CCSD(T)": 11.33}, {"member": "TaF3Cl2", "ωB97M-V": 10.95, "PBE0-D3(BJ)": 10.78, "r²SCAN-D4": 10.75, "B2GP-PLYP-D3(BJ)": 10.96, "CCSD(T)": 11.04}, {"member": "TaF2Cl3", "ωB97M-V": 10.72, "PBE0-D3(BJ)": 10.54, "r²SCAN-D4": 10.51, "B2GP-PLYP-D3(BJ)": 10.7, "CCSD(T)": 10.79}, {"member": "TaFCl4", "ωB97M-V": 10.49, "PBE0-D3(BJ)": 10.32, "r²SCAN-D4": 10.28, "B2GP-PLYP-D3(BJ)": 10.46, "CCSD(T)": 10.55}, {"member": "TaCl5", "ωB97M-V": 10.29, "PBE0-D3(BJ)": 10.12, "r²SCAN-D4": 10.08, "B2GP-PLYP-D3(BJ)": 10.24, "CCSD(T)": 10.32}], "agreement": {"margin": 0.05, "all methods": {"on_each_member's_sign": {"agree": 6, "disagree": 0}, "on_each_pair's_order": {"agree": 15, "disagree": 0}}, "PBE0-D3(BJ) against ωB97M-V": {"on_each_member's_sign": {"agree": 6, "disagree": 0}, "on_each_pair's_order": {"agree": 15, "disagree": 0}, "mean_difference": -0.135, "mean_absolute_difference_as_percent_of_the_mean_size": 1.2, "mean_absolute_difference_in_changes_between_members_as_percent_of_their_mean_size": 5.6}, "r²SCAN-D4 against ωB97M-V": {"on_each_member's_sign": {"agree": 6, "disagree": 0}, "on_each_pair's_order": {"agree": 15, "disagree": 0}, "mean_difference": -0.145, "mean_absolute_difference_as_percent_of_the_mean_size": 1.3, "mean_absolute_difference_in_changes_between_members_as_percent_of_their_mean_size": 8.7}, "B2GP-PLYP-D3(BJ) against ωB97M-V": {"on_each_member's_sign": {"agree": 6, "disagree": 0}, "on_each_pair's_order": {"agree": 15, "disagree": 0}, "mean_difference": -0.015, "mean_absolute_difference_as_percent_of_the_mean_size": 0.2, "mean_absolute_difference_in_changes_between_members_as_percent_of_their_mean_size": 2.6}, "CCSD(T) against ωB97M-V": {"on_each_member's_sign": {"agree": 6, "disagree": 0}, "on_each_pair's_order": {"agree": 15, "disagree": 0}, "mean_difference": 0.055, "mean_absolute_difference_as_percent_of_the_mean_size": 0.5, "mean_absolute_difference_in_changes_between_members_as_percent_of_their_mean_size": 2.6}}}, {"quantity": "the adiabatic electron affinity, in eV", "methods_and_checks": ["Single points in PySCF, in a triple-zeta basis with diffuse functions (quadruple zeta for CCSD(T)), on ωB97X-D3(BJ) structures, with a shared spin–orbit shift and, unless the value is vertical, zero-point energy. A member may never have been made. Each ion has the lowest form that any start reached. Other isomers weren't searched for, and may lie lower. The check that follows covers only the members that are marked as within it. On 36 measured adiabatic electron affinities of transition metals' compounds (mostly oxides and carbonyls, with only two halides), ωB97M-V is off by a mean of 0.20 eV (9.8%), which passes the limit of 12% that was set beforehand, as do its trends."], "members": [{"member": "TaF5", "ωB97M-V": 1.2, "PBE0-D3(BJ)": 1.1, "r²SCAN-D4": 1.03, "B2GP-PLYP-D3(BJ)": 1.1, "CCSD(T)": 1.16}, {"member": "TaF4Cl", "ωB97M-V": 1.57, "PBE0-D3(BJ)": 1.4, "r²SCAN-D4": 1.21, "B2GP-PLYP-D3(BJ)": 1.42, "CCSD(T)": 1.5}, {"member": "TaF3Cl2", "ωB97M-V": 2.05, "PBE0-D3(BJ)": 1.87, "r²SCAN-D4": 1.69, "B2GP-PLYP-D3(BJ)": 1.86, "CCSD(T)": 1.95}, {"member": "TaF2Cl3", "ωB97M-V": 2.44, "PBE0-D3(BJ)": 2.25, "r²SCAN-D4": 2.07, "B2GP-PLYP-D3(BJ)": 2.23, "CCSD(T)": 2.34}, {"member": "TaFCl4", "ωB97M-V": 2.64, "PBE0-D3(BJ)": 2.42, "r²SCAN-D4": 2.25, "B2GP-PLYP-D3(BJ)": 2.39, "CCSD(T)": 2.51}, {"member": "TaCl5", "ωB97M-V": 2.74, "PBE0-D3(BJ)": 2.5, "r²SCAN-D4": 2.35, "B2GP-PLYP-D3(BJ)": 2.47, "CCSD(T)": 2.59}], "agreement": {"margin": 0.05, "all methods": {"on_each_member's_sign": {"agree": 6, "disagree": 0}, "on_each_pair's_order": {"agree": 15, "disagree": 0}}, "PBE0-D3(BJ) against ωB97M-V": {"on_each_member's_sign": {"agree": 6, "disagree": 0}, "on_each_pair's_order": {"agree": 15, "disagree": 0}, "mean_difference": -0.183, "mean_absolute_difference_as_percent_of_the_mean_size": 8.7, "mean_absolute_difference_in_changes_between_members_as_percent_of_their_mean_size": 7.6}, "r²SCAN-D4 against ωB97M-V": {"on_each_member's_sign": {"agree": 6, "disagree": 0}, "on_each_pair's_order": {"agree": 15, "disagree": 0}, "mean_difference": -0.34, "mean_absolute_difference_as_percent_of_the_mean_size": 16.1, "mean_absolute_difference_in_changes_between_members_as_percent_of_their_mean_size": 10.6}, "B2GP-PLYP-D3(BJ) against ωB97M-V": {"on_each_member's_sign": {"agree": 6, "disagree": 0}, "on_each_pair's_order": {"agree": 15, "disagree": 0}, "mean_difference": -0.195, "mean_absolute_difference_as_percent_of_the_mean_size": 9.3, "mean_absolute_difference_in_changes_between_members_as_percent_of_their_mean_size": 10.4}, "CCSD(T) against ωB97M-V": {"on_each_member's_sign": {"agree": 6, "disagree": 0}, "on_each_pair's_order": {"agree": 15, "disagree": 0}, "mean_difference": -0.0983, "mean_absolute_difference_as_percent_of_the_mean_size": 4.7, "mean_absolute_difference_in_changes_between_members_as_percent_of_their_mean_size": 6.5}}}, {"quantity": "the peak of the total cross section for ionisation by electrons, in Å²", "methods_and_checks": ["The binary-encounter-Bethe (BEB) model, on PySCF's Hartree–Fock orbitals with its threshold moved to DFT's ionisation energy, or on G₀W₀'s levels from ωB97X-D3(BJ). Both have core potentials beyond Ne. On 1 measured peak cross section of a transition metal's compound, BEB on Hartree–Fock's levels is off by 0.30 Å² (2.0%), but that is too few to judge."], "members": [{"member": "TaF5", "BEB on Hartree–Fock's levels": 7.78, "BEB on G₀W₀'s levels": 9.39}, {"member": "TaF4Cl", "BEB on Hartree–Fock's levels": 9.33, "BEB on G₀W₀'s levels": 11.2}, {"member": "TaF3Cl2", "BEB on Hartree–Fock's levels": 11.2, "BEB on G₀W₀'s levels": 13.3}, {"member": "TaF2Cl3", "BEB on Hartree–Fock's levels": 13.5, "BEB on G₀W₀'s levels": 15.6}, {"member": "TaFCl4", "BEB on Hartree–Fock's levels": 15.8, "BEB on G₀W₀'s levels": 18.1}, {"member": "TaCl5", "BEB on Hartree–Fock's levels": 18.2, "BEB on G₀W₀'s levels": 21.0}], "agreement": {"BEB on G₀W₀'s levels against BEB on Hartree–Fock's levels": {"on_each_member's_sign": {"agree": 6, "disagree": 0}, "on_each_pair's_order": {"agree": 15, "disagree": 0}, "mean_difference": 2.13, "mean_absolute_difference_as_percent_of_the_mean_size": 16.9, "mean_absolute_difference_in_changes_between_members_as_percent_of_their_mean_size": 9.8}}}, {"quantity": "the mean static electronic polarisability, in Å³", "methods_and_checks": ["ωB97M-V without its VV10 term, in PySCF, with all electrons in x2c-TZVPPall and diffuse functions. The polarisability is the electronic part alone, from the dipole in small static fields. The check that follows covers only the members that are marked as within it. On 16 measured polarisabilities (of hydrides, halides, three metallocenes and OsO4), ωB97M-V is off by a mean of 0.31 Å³ (3.6%), which passes the limit of 6% that was set beforehand, as do its trends."], "members": [{"member": "TaF5", "ωB97M-V": 5.88}, {"member": "TaF4Cl", "ωB97M-V": 8.0}, {"member": "TaF3Cl2", "ωB97M-V": 10.2}, {"member": "TaF2Cl3", "ωB97M-V": 12.6}, {"member": "TaFCl4", "ωB97M-V": 14.8}, {"member": "TaCl5", "ωB97M-V": 17.2}]}]}